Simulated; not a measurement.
{"formula": "AgTa2F12", "space_group": "P-1", "property": "magnetic ground state among collinear orders", "method": {"name": "r²SCAN+rVV10", "program": "dft", "known_error": "On insulators without a U in our tests, it told rightly whether a magnet has a net moment or is an antiferromagnet in 124 of 135, missed measured ordered moments by 0.4 μB on average, and gave an order to 9 of 22 that really have none. Its competing phases and elements may have used one too. Put on one zero, their energies agreed within 0.13 meV per atom in nine of ten, but about one magnetic run in fifty ended in another state."}, "notes": ["The moments are spins alone, and a site's is that within a sphere whose radius is about 0.4 of its atom's shortest bond.", "A label such as F2 counts that element's sites, in the structure's order.", "The values with spin–orbit coupling rest on a further run, with no atom moved and the spins started along c. All the others leave it out.", "Without a U, the gap in r²SCAN+rVV10 of a compound with moments on an open d shell can be several times too narrow."], "caution": "Some of these results are doubtful; see the notes after them.", "structure": {"cell": {"a": 4.975, "b": 5.417, "c": 8.782, "alpha": 76.56, "beta": 88.6, "gamma": 65.64}, "sites": [["Ag", "1a", 0, 0, 0], ["Ta", "2i", 0.2335, 0.5262, 0.7218], ["F", "2i", 0.1669, 0.2461, 0.2743], ["F", "2i", 0.1995, 0.2797, 0.9253], ["F", "2i", 0.1799, 0.2804, 0.6237], ["F", "2i", 0.2893, 0.7417, 0.8663], ["F", "2i", 0.2972, 0.7504, 0.545], ["F", "2i", 0.3525, 0.6907, 0.2242]], "relaxed_in": "r²SCAN+rVV10", "starting_structure": "a measured one from the Crystallography Open Database"}, "values": {"magnetic_order": "ferromagnetic", "kind_of_order_is_decided_in_this_method": false, "net_moment_μB_per_formula_unit": 1.0, "magnetisation_T": 0.056, "site_moments_μB": {"Ag": 0.62, "F2": 0.08, "F4": 0.08}, "with_spin_orbit": {"sizes_of_spin_moments_μB": {"Ag": 0.62}, "net_spin_moment_μB_per_formula_unit": 0.99}, "without_it_on_the_same_k_points": {"sizes_of_spin_moments_μB": {"Ag": 0.62}, "net_spin_moment_μB_per_formula_unit": 1.0}, "list_of_orders": [{"order": "spins opposed in none of the Ag–Ag pairs at 4.97 Å, none at 5.42 Å and all at 8.78 Å", "energy_meV_per_magnetic_atom": 0.0}, {"order": "parallel spins", "energy_meV_per_magnetic_atom": 0}, {"order": "spins opposed in all of the Ag–Ag pairs at 4.97 Å, none at 5.42 Å and none at 8.78 Å", "energy_meV_per_magnetic_atom": 0.1}, {"order": "spins opposed in all of the Ag–Ag pairs at 4.97 Å, none at 5.42 Å and all at 8.78 Å", "energy_meV_per_magnetic_atom": 0.1}]}, "ground_state": {"method": "r²SCAN+rVV10", "program": "dft", "energy_above_hull_meV_per_atom": 0}, "notes_on_the_results": {"notes": ["By their coarse meshes of k-points, the list's energies can be several meV off.", "The lowest orders that were compared lie within 1 meV per magnetic atom of each other, so in this method the crystal would order only below about 10 K, if at all, unless other pairs of spins couple more strongly.", "Its volume ends 6% smaller than in the measured structure from which it began. The calculation leaves out thermal and zero-point expansion.", "The magnetic order is undecided, since the lowest states are too close to rank with confidence. One of them has opposed spins and no net moment, and the values are for another.", "This is the lowest state found from nine collinear starts. The list's distances and energies, per Ag, are from rougher runs with fewer k-points, on the structure relaxed from parallel spins. With the full k-points, and relaxed only where that promised a gain, the best other state lies within 0.1 meV per Ag of it. The list leaves out further states, from +0.6 up."]}}